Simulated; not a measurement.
{"material": "amorphous Al₂Si₂O₇ on monolayer MoS₂", "family": "amorphous insulators on monolayer channels", "design": {"channel": "MoS2", "host": "Al", "guest": "Si", "share": 0.5, "nitrogen": 0}, "what": "one periodic stack of amorphous Al₂Si₂O₇ and monolayer MoS₂, with two interfaces", "formula": "Al24Mo12H8O88S24Si24", "method": "A stack is periodic, with one perfect trigonal prismatic sheet of 12 formula units between the two faces of a film of the insulator. The film was melted and quenched alone by the learned potential PET-MAD, with every mass set to 25 u, and four hydrogens on each face, which extra anions balance (two H₂O in an oxide). Restraints kept it within 21 Å, the anions apart, and each hydrogen on an anion near its face. That potential, with D3's dispersion, laid the sheet on the film and set the stack's height. Then r²SCAN+rVV10 relaxed its atoms for up to about eight steps at Γ, and r²SCAN at one other k-point lined up the sheet and the film's middle by the potentials at their atoms. The insulator's edges are medians over 6 cells of the glass alone, which PET-MAD quenched and r²SCAN relaxed. They are from PBE0 with 1/ε∞ of exact exchange, in one snapshot of PET-MAD's zero-point and 300 K vibrations. The sheet is cut from the 2H crystal, as r²SCAN+rVV10 relaxes that. Its edges are the free sheet's in HSE06, each moved as spin–orbit coupling moves r²SCAN's. The code is our DFT code, but for the crystal, the spin–orbit shifts and the glass's ε∞, which are VASP's.", "check_against_measurements": {"summary": "This method failed its check, against 20 barriers for holes by photoemission on MoS₂ and WS₂ of one or more layers. A change of insulator was 1.31 eV off (root mean square), where 0.5 was allowed and predicting no change gives 1.28. The values were 1.0 eV off, and the worst, one each of TiO₂ and ZnO, 2.5 eV. Three changes of channel on silica were 0.95 eV off, against 0.57. Six conduction edges by internal photoemission were from 0.4 eV too low to 1.4 eV too high. These figures are from before hydrogen was tethered to the anions in the melt. The channel's gap, which the barrier for electrons subtracts, is unchecked, as are the density, the permittivity and the bonds.", "properties": {}}, "caveats": ["The barriers rest on the dipoles of the film's faces, which the potential and the assumed amount of hydrogen set, and the standard errors leave that out. The potential feels no long-range field, and nothing keeps a film unpolarised. So a stack's barriers are for the film's middle, between faces whose own can differ by 2 eV. An insulator that is grown on a sheet may meet it quite differently, and its screening of the sheet's gap isn't included.", "A stack has a gap if r²SCAN gives it over 0.3 eV at its one k-point. The others are averaged in, and the mean is unsound if they are the majority.", "By our own rule, a cell is partly crystallised if its cations' strongest Bragg peak is over half a perfect crystal's. Glassy ones have 0.15 to 0.4 of it, and some lie between.", "The hybrid's gaps of these glasses can miss those of real films by about 2 eV either way. Silica's is 9.9 eV against a measured 8.9 (Afanas'ev and Stesmans, 2000).", "The quick quench leaves defects in some films, such as molecules of water, or silicon with under four anions."], "against_photoemission": "This very pair wasn't compared. In the check's Al₂O₃ on monolayer MoS₂, the insulator's conduction edge over the channel's valence edge is 0.31 eV above one group's measured value, and the barrier for holes is 0.61 eV below one group's measured value. In the check's Al₂O₃ on multilayer MoS₂, the barrier for holes is within 0.1 eV of the median of 2 series of measurements (whose values span 0.0 eV). In the check's SiO₂ on monolayer MoS₂, the insulator's conduction edge over the channel's valence edge is 1.41 eV above one group's measured value. In the check's SiO₂ on multilayer MoS₂, the insulator's conduction edge over the channel's valence edge is 0.97 eV above one group's measured value. In the check's Al₀.₅₇Hf₀.₄₃O₁.₇₂ on multilayer MoS₂, the barrier for holes is 0.18 eV below one group's measured value. In the check's Al₀.₇₁Hf₀.₂₉O₁.₆₅ on multilayer MoS₂, the barrier for holes is 0.25 eV below one group's measured value. This design may miss by another amount.", "this_stack": {"electron_barrier_ev": 3.639, "hole_barrier_ev": 2.827, "r2scan_gap_at_one_k_point_ev": 1.668}, "mean_of_all_stacks": {"electron_barrier_ev": 2.692, "hole_barrier_ev": 3.774, "percent_with_a_gap": 100.0}, "partly_crystallised": false, "strongest_bragg_peak_of_the_cations": 0.192, "closest_pair_across_without_hydrogen": {"atoms": "S–O", "angstrom": 2.91}, "hydrogens_on_no_anion": 0, "oxygens_with_two_or_more_hydrogens": 0, "silicons_with_under_four_anions": 1, "quench_ps": 13.8, "structure_from_learned_potential": {"lattice_angstrom": [[11.0, 0.0, 0.0], [-5.5, 9.526, 0.0], [0.0, 0.0, 28.239]], "sites_fractional": [["Mo", 0.1714, 0.6753, 0.0584], ["S", 0.8378, 0.3416, 0.0037], ["S", 0.8384, 0.3421, 0.1139], ["Mo", 0.3383, 0.0081, 0.0582], ["S", 0.0049, 0.6742, 0.0035], ["S", 0.0051, 0.6754, 0.1136], ["Mo", 0.1716, 0.1751, 0.0578], ["S", 0.8373, 0.8408, 0.0043], ["S", 0.8384, 0.8415, 0.1135], ["Mo", 0.339, 0.5079, 0.0585], ["S", 0.0039, 0.1747, 0.0033], ["S", 0.0055, 0.1751, 0.1135], ["Mo", 0.5058, 0.8414, 0.0585], ["S", 0.1717, 0.5082, 0.0038], ["S", 0.1716, 0.5089, 0.1131], ["Mo", 0.5055, 0.3413, 0.0585], ["S", 0.1716, 0.0078, 0.0029], ["S", 0.1708, 0.0093, 0.1127], ["Mo", 0.6706, 0.6734, 0.0589], ["S", 0.3396, 0.342, 0.0032], ["S", 0.3384, 0.3407, 0.1134], ["Mo", 0.8381, 0.0088, 0.0588], ["S", 0.5052, 0.6743, 0.0037], ["S", 0.505, 0.6747, 0.1138], ["Mo", 0.6721, 0.1754, 0.0589], ["S", 0.339, 0.8411, 0.0034], ["S", 0.3384, 0.8416, 0.1132], ["Mo", 0.8382, 0.5081, 0.0587], ["S", 0.5061, 0.175, 0.0036], ["S", 0.5045, 0.1749, 0.1136], ["Mo", 0.0052, 0.8411, 0.0584], ["S", 0.6719, 0.5079, 0.0037], ["S", 0.6714, 0.5076, 0.1137], ["Mo", 0.004, 0.3411, 0.0585], ["S", 0.6728, 0.01, 0.0041], ["S", 0.6719, 0.0087, 0.1139], ["O", 0.9761, 0.2866, 0.5684], ["Al", 0.791, 0.7769, 0.8395], ["Si", 0.1088, 0.3906, 0.2652], ["O", 0.0786, 0.8633, 0.731], ["O", 0.4023, 0.9899, 0.2928], ["Al", 0.7571, 0.6468, 0.4839], ["Al", 0.346, 0.2432, 0.4107], ["O", 0.8541, 0.9112, 0.8933], ["Al", 0.2494, 0.9579, 0.2671], ["O", 0.0382, 0.7262, 0.6542], ["O", 0.3247, 0.4647, 0.6812], ["O", 0.4261, 0.6372, 0.4956], ["O", 0.2528, 0.7164, 0.3598], ["O", 0.2024, 0.1981, 0.3724], ["O", 0.4785, 0.1941, 0.5379], ["O", 0.1571, 0.3601, 0.4666], ["Si", 0.1651, 0.1696, 0.3191], ["O", 0.4073, 0.3566, 0.5125], ["O", 0.9462, 0.4424, 0.6652], ["Si", 0.6022, 0.6154, 0.5886], ["Si", 0.5101, 0.0441, 0.747], ["Si", 0.2463, 0.2977, 0.6749], ["O", 0.644, 0.6275, 0.8038], ["Si", 0.863, 0.9642, 0.5093], ["O", 0.7093, 0.1508, 0.5318], ["O", 0.439, 0.7703, 0.2791], ["Al", 0.7174, 0.8057, 0.6705], ["O", 0.1226, 0.7723, 0.2822], ["O", 0.9017, 0.634, 0.4572], ["O", 0.5897, 0.6724, 0.7145], ["O", 0.7544, 0.3623, 0.4021], ["O", 0.2407, 0.7284, 0.4531], ["O", 0.6857, 0.6395, 0.8866], ["O", 0.8, 0.381, 0.5843], ["O", 0.678, 0.3604, 0.3091], ["O", 0.1075, 0.2588, 0.2943], ["O", 0.5342, 0.8313, 0.4279], ["Al", 0.3261, 0.6246, 0.5704], ["Al", 0.8407, 0.3673, 0.3003], ["Al", 0.2857, 0.5156, 0.8116], ["O", 0.4806, 0.6571, 0.5947], ["O", 0.9434, 0.523, 0.3308], ["O", 0.4056, 0.4255, 0.427], ["O", 0.3997, 0.9589, 0.4015], ["O", 0.7179, 0.8867, 0.8237], ["Si", 0.2509, 0.8144, 0.4053], ["O", 0.1728, 0.5277, 0.6149], ["Al", 0.3246, 0.4491, 0.4906], ["Si", 0.532, 0.5568, 0.3983], ["O", 0.884, 0.8658, 0.6894], ["O", 0.7558, 0.1789, 0.6428], ["O", 0.2005, 0.4043, 0.219], ["O", 0.2476, 0.7116, 0.5483], ["O", 0.3549, 0.2421, 0.6736], ["Si", 0.1305, 0.3762, 0.5911], ["O", 0.3408, 0.6423, 0.768], ["O", 0.3762, 0.9062, 0.7662], ["Al", 0.5353, 0.5188, 0.8523], ["O", 0.534, 0.4212, 0.7433], ["Si", 0.567, 0.7614, 0.4722], ["O", 0.4281, 0.9393, 0.5041], ["O", 0.1424, 0.3678, 0.7943], ["Si", 0.6525, 0.5891, 0.7485], ["O", 0.647, 0.5231, 0.3754], ["Si", 0.7974, 0.2355, 0.3884], ["O", 0.2483, 0.4445, 0.5497], ["Al", 0.0969, 0.6055, 0.6566], ["O", 0.4994, 0.3521, 0.8423], ["O", 0.6895, 0.4455, 0.4925], ["O", 0.196, 0.5314, 0.3001], ["Al", 0.714, 0.9458, 0.8821], ["O", 0.9224, 0.9935, 0.5618], ["O", 0.2593, 0.6829, 0.692], ["Si", 0.5136, 0.937, 0.2905], ["O", 0.6791, 0.1042, 0.4176], ["O", 0.2432, 0.9686, 0.207], ["Al", 0.5696, 0.3904, 0.5411], ["O", 0.923, 0.1146, 0.4807], ["Al", 0.0825, 0.0647, 0.5926], ["Si", 0.3323, 0.182, 0.514], ["O", 0.487, 0.1818, 0.7545], ["Si", 0.0232, 0.8572, 0.6758], ["O", 0.553, 0.4503, 0.5956], ["Al", 0.8251, 0.4501, 0.4593], ["O", 0.9365, 0.7821, 0.8154], ["O", 0.9099, 0.3654, 0.4927], ["Si", 0.794, 0.3434, 0.6441], ["O", 0.2467, 0.2035, 0.7869], ["O", 0.5594, 0.8634, 0.9124], ["O", 0.5771, 0.9418, 0.3437], ["O", 0.8148, 0.6277, 0.7413], ["O", 0.5164, 0.0528, 0.6894], ["O", 0.2975, 0.136, 0.4596], ["O", 0.6325, 0.6694, 0.4418], ["O", 0.2037, 0.1191, 0.5482], ["O", 0.6694, 0.3525, 0.6692], ["O", 0.6343, 0.0341, 0.2525], ["O", 0.7809, 0.12, 0.8598], ["O", 0.7246, 0.7145, 0.6227], ["O", 0.4821, 0.2536, 0.3768], ["O", 0.1085, 0.9881, 0.6404], ["O", 0.6372, 0.9066, 0.6669], ["O", 0.6583, 0.0752, 0.7687], ["Al", 0.5314, 0.0612, 0.5457], ["O", 0.955, 0.1072, 0.7834], ["Si", 0.5473, 0.9615, 0.3981], ["O", 0.6626, 0.6348, 0.5338], ["O", 0.6908, 0.8805, 0.5039], ["Al", 0.0361, 0.8171, 0.4591], ["O", 0.4627, 0.6111, 0.3605], ["Si", 0.9755, 0.7337, 0.7665], ["Al", 0.4255, 0.2746, 0.7899], ["Si", 0.8401, 0.2911, 0.5487], ["O", 0.5178, 0.9921, 0.6011], ["O", 0.9483, 0.292, 0.4122], ["O", 0.1214, 0.2266, 0.7128], ["Al", 0.2459, 0.7391, 0.7512], ["Si", 0.6346, 0.3735, 0.3615], ["Al", 0.5146, 0.2866, 0.6987], ["Al", 0.3658, 0.6594, 0.3263], ["Al", 0.3881, 0.6236, 0.7079], ["Al", 0.7854, 0.0551, 0.7969], ["O", 0.3943, 0.5458, 0.8577], ["Si", 0.9933, 0.2767, 0.4651], ["O", 0.1517, 0.8594, 0.5052], ["O", 0.1519, 0.2594, 0.6219], ["Si", 0.2686, 0.8118, 0.5049], ["Al", 0.1109, 0.6331, 0.319], ["O", 0.1726, 0.053, 0.2908], ["O", 0.0744, 0.6624, 0.7732], ["O", 0.8974, 0.8504, 0.4798], ["O", 0.9567, 0.3696, 0.2561], ["Si", 0.6087, 0.0281, 0.6486], ["O", 0.1206, 0.8419, 0.4035], ["O", 0.8085, 0.2199, 0.3338], ["Si", 0.1144, 0.2206, 0.7706], ["H", 0.3091, 0.9562, 0.1885], ["H", 0.1978, 0.4568, 0.192], ["H", 0.7108, 0.0166, 0.2486], ["H", 0.0314, 0.7408, 0.2685], ["H", 0.8907, 0.9014, 0.923], ["H", 0.7401, 0.1782, 0.8648], ["H", 0.6935, 0.6553, 0.9201], ["H", 0.4895, 0.7744, 0.8993]]}, "structure_after_r2scan": {"lattice_angstrom": [[11.0, 0.0, 0.0], [-5.5, 9.526, 0.0], [0.0, 0.0, 28.239]], "sites_fractional": [["Mo", 0.1853, 0.7051, 0.0596], ["S", 0.8516, 0.3713, 0.0046], ["S", 0.8518, 0.3713, 0.1153], ["Mo", 0.3517, 0.0383, 0.0594], ["S", 0.0187, 0.7049, 0.0045], ["S", 0.0192, 0.7052, 0.1153], ["Mo", 0.185, 0.205, 0.0591], ["S", 0.8517, 0.8709, 0.0054], ["S", 0.8523, 0.8716, 0.1154], ["Mo", 0.3523, 0.5378, 0.0599], ["S", 0.0176, 0.2047, 0.0043], ["S", 0.019, 0.2049, 0.1151], ["Mo", 0.5195, 0.8713, 0.0595], ["S", 0.1853, 0.5378, 0.0046], ["S", 0.1851, 0.5385, 0.1147], ["Mo", 0.5182, 0.3708, 0.0597], ["S", 0.1849, 0.0378, 0.004], ["S", 0.1854, 0.04, 0.1144], ["Mo", 0.6846, 0.704, 0.0603], ["S", 0.3525, 0.3719, 0.0042], ["S", 0.3515, 0.3704, 0.1149], ["Mo", 0.852, 0.0387, 0.0601], ["S", 0.5185, 0.7034, 0.0048], ["S", 0.5184, 0.7046, 0.1154], ["Mo", 0.6851, 0.2048, 0.06], ["S", 0.3526, 0.8713, 0.0042], ["S", 0.3529, 0.8717, 0.1143], ["Mo", 0.8524, 0.5382, 0.0599], ["S", 0.5189, 0.2048, 0.0044], ["S", 0.5175, 0.204, 0.1151], ["Mo", 0.0194, 0.8717, 0.0599], ["S", 0.6853, 0.538, 0.0048], ["S", 0.6849, 0.5371, 0.1153], ["Mo", 0.018, 0.371, 0.0598], ["S", 0.6862, 0.0392, 0.0047], ["S", 0.6851, 0.038, 0.1153], ["O", 0.9738, 0.2789, 0.5676], ["Al", 0.7873, 0.7675, 0.8386], ["Si", 0.1032, 0.387, 0.2646], ["O", 0.0752, 0.8555, 0.7304], ["O", 0.3991, 0.9831, 0.2903], ["Al", 0.7539, 0.6427, 0.4844], ["Al", 0.3403, 0.2371, 0.4096], ["O", 0.8539, 0.903, 0.8917], ["Al", 0.243, 0.9465, 0.2661], ["O", 0.0334, 0.7151, 0.6542], ["O", 0.3234, 0.4555, 0.6803], ["O", 0.4226, 0.6303, 0.4957], ["O", 0.2494, 0.7095, 0.3602], ["O", 0.2033, 0.1969, 0.3689], ["O", 0.4681, 0.1801, 0.5364], ["O", 0.1542, 0.3588, 0.4657], ["Si", 0.1635, 0.1653, 0.3159], ["O", 0.4002, 0.3454, 0.5111], ["O", 0.9435, 0.4315, 0.666], ["Si", 0.6006, 0.6109, 0.5874], ["Si", 0.5072, 0.0347, 0.7462], ["Si", 0.2443, 0.2885, 0.6742], ["O", 0.6407, 0.6184, 0.8029], ["Si", 0.8595, 0.9598, 0.5089], ["O", 0.7048, 0.1469, 0.5314], ["O", 0.4301, 0.7609, 0.2789], ["Al", 0.7139, 0.7966, 0.6703], ["O", 0.1155, 0.7641, 0.2841], ["O", 0.897, 0.6282, 0.4574], ["O", 0.5865, 0.6634, 0.7141], ["O", 0.7478, 0.3542, 0.4032], ["O", 0.2361, 0.7189, 0.4529], ["O", 0.6837, 0.6306, 0.8856], ["O", 0.7998, 0.3755, 0.5847], ["O", 0.6745, 0.3571, 0.3095], ["O", 0.1047, 0.2528, 0.2907], ["O", 0.5273, 0.8205, 0.4273], ["Al", 0.3226, 0.6164, 0.5703], ["Al", 0.8362, 0.3627, 0.3017], ["Al", 0.2826, 0.5029, 0.8104], ["O", 0.478, 0.6512, 0.5946], ["O", 0.9397, 0.514, 0.3338], ["O", 0.4016, 0.4195, 0.4266], ["O", 0.3948, 0.952, 0.4019], ["O", 0.7145, 0.878, 0.8231], ["Si", 0.2466, 0.8069, 0.4057], ["O", 0.1686, 0.5183, 0.6147], ["Al", 0.3209, 0.4427, 0.4903], ["Si", 0.5287, 0.5513, 0.3984], ["O", 0.8815, 0.8592, 0.6887], ["O", 0.7521, 0.17, 0.6419], ["O", 0.1945, 0.4076, 0.2176], ["O", 0.2419, 0.7011, 0.548], ["O", 0.3523, 0.2321, 0.6725], ["Si", 0.1278, 0.3675, 0.5909], ["O", 0.3392, 0.6315, 0.7674], ["O", 0.3737, 0.8961, 0.7652], ["Al", 0.5345, 0.5079, 0.8516], ["O", 0.5314, 0.412, 0.7428], ["Si", 0.5637, 0.7552, 0.4724], ["O", 0.4251, 0.9279, 0.5035], ["O", 0.135, 0.3599, 0.7925], ["Si", 0.65, 0.5801, 0.7477], ["O", 0.6442, 0.5173, 0.3761], ["Si", 0.7907, 0.2274, 0.3891], ["O", 0.2462, 0.4362, 0.5496], ["Al", 0.0933, 0.5954, 0.657], ["O", 0.5034, 0.3424, 0.8419], ["O", 0.6848, 0.4414, 0.4935], ["O", 0.1895, 0.5241, 0.3008], ["Al", 0.7166, 0.9417, 0.8812], ["O", 0.9151, 0.9861, 0.562], ["O", 0.2567, 0.6726, 0.6917], ["Si", 0.509, 0.9278, 0.29], ["O", 0.6736, 0.0947, 0.4179], ["O", 0.2275, 0.9443, 0.2059], ["Al", 0.5595, 0.3736, 0.54], ["O", 0.9235, 0.1113, 0.4808], ["Al", 0.0759, 0.0565, 0.5926], ["Si", 0.3221, 0.1703, 0.5125], ["O", 0.4835, 0.1718, 0.754], ["Si", 0.0196, 0.8478, 0.6751], ["O", 0.5503, 0.445, 0.5924], ["Al", 0.8198, 0.4445, 0.4601], ["O", 0.9334, 0.7725, 0.8148], ["O", 0.9062, 0.3602, 0.4927], ["Si", 0.7914, 0.3351, 0.6442], ["O", 0.2474, 0.2026, 0.7866], ["O", 0.5678, 0.8672, 0.9145], ["O", 0.5701, 0.933, 0.3437], ["O", 0.8125, 0.619, 0.7405], ["O", 0.5129, 0.0444, 0.6885], ["O", 0.2866, 0.1266, 0.4579], ["O", 0.6291, 0.6635, 0.4417], ["O", 0.1942, 0.1103, 0.5469], ["O", 0.6658, 0.3443, 0.6685], ["O", 0.6345, 0.0196, 0.2527], ["O", 0.7822, 0.1135, 0.8577], ["O", 0.7207, 0.7024, 0.6235], ["O", 0.4784, 0.247, 0.3774], ["O", 0.105, 0.9771, 0.6389], ["O", 0.6337, 0.8976, 0.6661], ["O", 0.656, 0.0655, 0.7671], ["Al", 0.5269, 0.0513, 0.5449], ["O", 0.9533, 0.0963, 0.7826], ["Si", 0.5413, 0.9523, 0.3983], ["O", 0.664, 0.6446, 0.5332], ["O", 0.6881, 0.8814, 0.5018], ["Al", 0.032, 0.8111, 0.4591], ["O", 0.4609, 0.6043, 0.3595], ["Si", 0.9732, 0.7252, 0.7657], ["Al", 0.4254, 0.2668, 0.7897], ["Si", 0.8377, 0.2847, 0.5488], ["O", 0.5137, 0.9831, 0.6003], ["O", 0.9425, 0.284, 0.412], ["O", 0.1184, 0.2174, 0.7118], ["Al", 0.2439, 0.7284, 0.7508], ["Si", 0.6305, 0.3673, 0.3623], ["Al", 0.5112, 0.2764, 0.6984], ["Al", 0.3604, 0.6518, 0.3268], ["Al", 0.386, 0.6141, 0.7072], ["Al", 0.7833, 0.0459, 0.7955], ["O", 0.389, 0.528, 0.8565], ["Si", 0.9902, 0.2728, 0.465], ["O", 0.1496, 0.8525, 0.5046], ["O", 0.1482, 0.2497, 0.6214], ["Si", 0.2647, 0.8023, 0.5048], ["Al", 0.1055, 0.6256, 0.3206], ["O", 0.1716, 0.0486, 0.288], ["O", 0.0724, 0.654, 0.7726], ["O", 0.8954, 0.8474, 0.4792], ["O", 0.9496, 0.3641, 0.2568], ["Si", 0.6049, 0.019, 0.6478], ["O", 0.1154, 0.8329, 0.4035], ["O", 0.7986, 0.2116, 0.3341], ["Si", 0.1114, 0.2131, 0.7697], ["H", 0.2847, 0.9185, 0.1877], ["H", 0.2012, 0.4729, 0.1935], ["H", 0.728, 0.0449, 0.262], ["H", 0.0245, 0.7345, 0.2705], ["H", 0.8954, 0.897, 0.9209], ["H", 0.7524, 0.1802, 0.8641], ["H", 0.6949, 0.6447, 0.9192], ["H", 0.4935, 0.7773, 0.9039]]}, "definitions": "The barrier for holes is the channel's valence edge less the insulator's, and that for electrons is the insulator's conduction edge less the channel's. By our own rule, the glass's valence edge passes over one filled level for every 20 anions, which in oxides usually puts it 0.2 to 0.7 eV under the highest, and with nitrogen can put it further. Its conduction edge passes over up to as many empty levels that are spread over fewer than ten atoms.", "run_times": ["r²SCAN and HSE06 on the channel in our DFT code, 2 runs (3 to 12 atoms): 8 to 30 s each on 16 vCPUs (AMD EPYC, Intel Xeon).", "melt, quench and vibrations of the glass with PET-MAD, 6 runs (121 atoms): 1,973 to 2,787 s each on 4 vCPUs (AMD EPYC).", "r²SCAN relaxation of the glass in our DFT code, 6 runs (121 atoms): 88 to 274 s each on 16 vCPUs (AMD EPYC).", "levels of the glass in our DFT code, once with HSE06 and twice with dielectric-dependent PBE0, 6 runs (121 atoms): 221 to 248 s each on 16 vCPUs (AMD EPYC).", "melt and quench of the film with PET-MAD, 16 runs (144 atoms): 880 to 1,830 s each on 4 vCPUs (AMD EPYC, Intel Xeon).", "relaxation of the sheet on the film with PET-MAD and D3, 16 runs (180 atoms): 346 to 1,349 s each on 4 vCPUs (AMD EPYC, Intel Xeon).", "r²SCAN+rVV10 relaxation of the stack in our DFT code, 16 runs (180 atoms): 44 to 125 s each on 16 vCPUs (AMD EPYC, Intel Xeon)."]}